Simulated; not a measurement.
{"material": "amorphous Si₄₄B₃₅Al₂₁ oxide", "family": "silicate glasses and oxynitrides", "design": {"base": "Si", "second": "Al", "second_percent": 21, "third": "B", "third_percent": 35, "fourth": null, "fourth_percent": 0, "nitrogen": 0}, "nominal_atomic_percent": {"Al": 7.72, "B": 12.87, "O": 63.24, "Si": 16.18}, "method": "One cell of this glass, which learned potentials quenched from the melt and DFT then relaxed. One cell's values scatter about the glass's. Springs kept the hot anions from pairing. So fast a quench leaves more disorder than a real glass has, and the composition may really crystallise or unmix. VASP then calculated the cells in r²SCAN+rVV10 at one k-point, without spin. A cell counts as relaxed if no force is over 0.15 eV/Å. A learned potential proposes how the ions follow a strain or a field, and directions in which it slides are pinned. That can leave one cell's modulus a fifth too high. The moduli are Voigt's averages, an upper bound. Neighbours are counted within 1.32 times the cation's usual distance to its three nearest anions, and their means are over the cations. The mean bond length averages each kind of bond's median. The formation energy is from the elements' crystals and molecules, whose runs had their own cutoff and k-meshes, with no correction. The electrons' responses are plain r²SCAN's. The spectrum is of independent electrons on a finer mesh, with the empty bands raised by HSE06's shift. Tauc's line is fitted where α is 30,000 to 200,000 per cm, and no gap is given where it ends well below the cells' lowest transitions. The index is at 633 nm, from ε∞ in a finite field, with that spectrum's dispersion.", "check_against_measurements": {"summary": "Against measurements on dense films and bulk glasses of oxides and oxynitrides, this method's mean error, and its root-mean-square error in a change, were: density 1% low and 5% (45 cases); Young's modulus 18% low and 21% (29 cases); index 1% high and 3% (34 cases); dielectric constant κ 3% low and 37% (76 cases); Tauc gap 13% low and 23% (31 cases, and 1 with no value). Over amorphous materials of all sorts, they were 1% high and 2% for 50 bond lengths, and 1% high and 13% for 53 coordination numbers. No formation energy or thermal conductivity was compared.", "properties": {"density": {"bar": "met", "least_change_taken_as_resolved": "12%"}, "Young's modulus": {"bar": "missed, with an error in a change of 21% (23% among films), against a bar of 11% and 64% for predicting no change", "least_change_taken_as_resolved": "26%"}, "refractive index": {"bar": "missed, with an error in a change of 4.1% among films, against a bar of 3.5% and 19% for predicting no change", "least_change_taken_as_resolved": "7%"}, "dielectric constant κ": {"bar": "missed, with an error in a change of 37% (45% among films), against a bar of 15% and 90% for predicting no change", "least_change_taken_as_resolved": "57%"}, "Tauc gap": {"bar": "missed, with an error in a change of 23%, against a bar of 9% and 39% for predicting no change", "least_change_taken_as_resolved": "26%"}, "mean bond length": {"bar": "missed, with an error in a change of 2.7% among films, against a bar of 2% and 22% for predicting no change", "least_change_taken_as_resolved": "4%"}, "mean coordination number": {"bar": "missed, with an error in a change of 13% (15% among films), against a bar of 10% and 69% for predicting no change", "least_change_taken_as_resolved": "17%"}}}, "atoms_in_the_cell": {"Al": 8, "B": 12, "O": 62, "Si": 16}, "density_g_per_cm3": 2.031, "youngs_modulus_gpa": 49.337, "mean_coordination": 3.694, "mean_bond_length_angstrom": 1.579, "formation_energy_ev_per_atom": -2.849, "bulk_modulus_gpa": 22.184, "shear_modulus_gpa": 21.843, "failures": [], "structure_from_the_learned_potential": {"cubic_cell_side_angstrom": 11.397, "positions_angstrom": {"Al": [[7.846, 7.49, 3.227], [1.522, 6.469, 6.533], [8.38, 4.06, 7.715], [11.243, 9.817, 3.682], [8.001, 5.319, 4.883], [9.949, 1.187, 7.604], [4.311, 0.786, 2.024], [2.661, 0.37, 10.685]], "B": [[6.256, 9.706, 7.006], [9.044, 3.11, 2.92], [6.572, 0.438, 5.582], [10.359, 7.166, 4.72], [11.152, 3.592, 7.984], [5.275, 4.216, 0.077], [0.563, 10.162, 0.737], [10.453, 5.345, 6.429], [10.694, 5.054, 2.631], [1.575, 9.032, 5.664], [3.018, 8.611, 10.015], [1.016, 1.635, 8.75]], "O": [[4.322, 2.474, 2.459], [2.266, 9.291, 9.109], [6.042, 4.431, 10.365], [0.883, 10.002, 2.185], [8.244, 5.125, 9.08], [1.34, 10.886, 0.0], [0.537, 5.284, 3.138], [4.255, 8.144, 9.675], [9.174, 1.875, 3.379], [7.41, 5.753, 2.997], [3.057, 1.383, 0.71], [6.969, 6.289, 5.868], [1.554, 9.881, 4.461], [10.909, 8.225, 4.177], [4.893, 4.04, 5.497], [9.925, 1.292, 5.883], [9.744, 7.438, 10.796], [2.019, 7.808, 5.502], [9.177, 4.942, 6.299], [5.657, 0.152, 1.188], [2.483, 8.308, 11.267], [11.325, 4.808, 7.311], [2.368, 6.252, 1.504], [6.593, 8.207, 4.111], [10.267, 5.777, 1.537], [11.027, 9.079, 9.091], [8.616, 7.877, 1.744], [0.058, 0.781, 8.337], [6.987, 9.704, 8.161], [3.357, 11.124, 2.993], [8.76, 9.838, 10.083], [6.724, 0.099, 10.124], [9.114, 6.755, 4.362], [1.006, 9.563, 6.79], [9.927, 4.134, 3.313], [10.812, 9.533, 0.382], [7.391, 3.71, 4.634], [6.569, 6.998, 10.114], [2.011, 3.69, 1.709], [5.704, 8.531, 6.581], [10.044, 10.938, 3.888], [5.806, 4.515, 1.309], [3.092, 8.554, 2.442], [0.834, 3.024, 8.491], [8.001, 5.622, 0.368], [1.104, 7.199, 8.028], [2.645, 5.228, 6.239], [9.861, 3.033, 8.024], [6.944, 3.356, 7.155], [8.584, 0.428, 8.285], [4.716, 7.222, 0.693], [2.144, 1.304, 9.371], [6.084, 9.283, 11.285], [7.738, 0.187, 4.91], [5.906, 1.623, 5.459], [3.139, 4.997, 3.704], [11.047, 6.378, 5.698], [4.565, 6.673, 5.05], [5.988, 10.856, 6.321], [4.128, 10.858, 10.546], [4.031, 3.726, 0.012], [8.172, 3.414, 1.887]], "Si": [[3.344, 2.901, 1.252], [9.218, 0.748, 4.561], [7.779, 10.755, 9.136], [7.31, 4.751, 1.751], [7.205, 5.536, 10.182], [5.427, 7.926, 10.776], [2.043, 5.073, 2.559], [9.256, 6.787, 0.775], [3.842, 5.219, 5.168], [10.09, 9.018, 10.394], [5.629, 10.854, 11.14], [3.19, 7.569, 1.142], [2.407, 9.891, 2.99], [6.262, 3.187, 5.687], [5.945, 7.441, 5.411], [0.985, 8.775, 8.261]]}}, "structure_relaxed_by_dft": {"cubic_cell_side_angstrom": 11.347, "positions_angstrom": {"Al": [[7.777, 7.48, 3.2], [1.489, 6.393, 6.543], [8.346, 4.008, 7.654], [11.25, 9.78, 3.652], [7.98, 5.284, 4.817], [9.938, 1.19, 7.579], [4.323, 0.819, 2.058], [2.66, 0.373, 10.661]], "B": [[6.227, 9.639, 7.013], [8.926, 3.106, 2.929], [6.56, 0.392, 5.54], [10.318, 7.15, 4.669], [11.135, 3.599, 7.949], [5.179, 4.233, 0.046], [0.589, 10.098, 0.729], [10.396, 5.337, 6.392], [10.587, 5.04, 2.638], [1.583, 8.951, 5.646], [3.023, 8.616, 9.963], [1.071, 1.649, 8.705]], "O": [[4.292, 2.513, 2.469], [2.259, 9.292, 9.063], [5.93, 4.474, 10.274], [0.947, 9.944, 2.164], [8.192, 5.066, 9.018], [1.317, 10.848, 11.316], [0.483, 5.268, 3.146], [4.269, 8.169, 9.614], [9.1, 1.864, 3.359], [7.35, 5.741, 2.964], [3.038, 1.365, 0.752], [6.952, 6.238, 5.825], [1.598, 9.798, 4.443], [10.886, 8.189, 4.105], [4.854, 3.979, 5.454], [9.881, 1.341, 5.865], [9.688, 7.379, 10.718], [2.013, 7.72, 5.502], [9.136, 4.901, 6.246], [5.676, 0.199, 1.223], [2.486, 8.284, 11.21], [11.286, 4.823, 7.277], [2.331, 6.22, 1.492], [6.524, 8.179, 4.103], [10.184, 5.736, 1.52], [10.966, 9.054, 9.051], [8.534, 7.844, 1.704], [0.112, 0.793, 8.284], [6.959, 9.653, 8.171], [3.402, 11.066, 3.008], [8.725, 9.812, 10.092], [6.699, 0.127, 10.095], [9.068, 6.743, 4.311], [0.978, 9.502, 6.747], [9.783, 4.162, 3.342], [10.793, 9.435, 0.405], [7.349, 3.681, 4.561], [6.583, 7.014, 10.025], [1.941, 3.665, 1.723], [5.681, 8.459, 6.595], [10.083, 10.924, 3.888], [5.727, 4.519, 1.276], [3.145, 8.495, 2.425], [0.88, 3.039, 8.436], [7.926, 5.586, 0.337], [1.11, 7.167, 8.029], [2.61, 5.152, 6.237], [9.849, 3.032, 7.996], [6.929, 3.279, 7.079], [8.586, 0.421, 8.27], [4.708, 7.15, 0.643], [2.193, 1.337, 9.35], [6.081, 9.253, 11.288], [7.75, 0.132, 4.911], [5.891, 1.571, 5.351], [3.093, 4.98, 3.693], [10.984, 6.378, 5.672], [4.528, 6.617, 5.061], [5.977, 10.786, 6.312], [4.122, 10.806, 10.557], [3.942, 3.717, 0.004], [8.082, 3.394, 1.866]], "Si": [[3.286, 2.896, 1.265], [9.203, 0.753, 4.544], [7.757, 10.714, 9.125], [7.228, 4.734, 1.721], [7.145, 5.522, 10.096], [5.432, 7.916, 10.712], [1.987, 5.056, 2.561], [9.182, 6.744, 0.75], [3.801, 5.166, 5.158], [10.046, 8.966, 10.364], [5.63, 10.826, 11.135], [3.19, 7.512, 1.119], [2.46, 9.826, 2.985], [6.228, 3.134, 5.616], [5.908, 7.388, 5.404], [0.979, 8.749, 8.232]]}}, "run_times": ["melt and quench on the learned potential PET-MAD-S 1.6 (with VASP's single points, to correct its pressure), 6 runs (98 to 103 atoms): 4,295 to 6,177 s each on 4 vCPUs (AMD EPYC, Intel Xeon).", "r²SCAN+rVV10 relaxation in VASP, 6 runs (98 to 103 atoms): 375 to 843 s each on 16 vCPUs (AMD EPYC, Intel Xeon).", "r²SCAN response to a field in VASP, 4 runs (98 atoms): 517 to 1,448 s each on 16 vCPUs (AMD EPYC, Intel Xeon).", "r²SCAN response to a field in VASP (again, by damped steps, as the Born charges had missed their sum rule), 3 runs (98 atoms): 1,721 to 3,617 s each on 16 vCPUs (AMD EPYC).", "r²SCAN+rVV10 force constants in VASP, 4 runs (98 atoms): 549 to 908 s each on 16 vCPUs (AMD EPYC).", "r²SCAN+rVV10 elastic constants in VASP, 6 runs (98 to 103 atoms): 648 to 1,411 s each on 16 vCPUs (AMD EPYC, Intel Xeon).", "HSE06 levels in VASP, 4 runs (98 atoms): 121 to 149 s each on 16 vCPUs (AMD EPYC, Intel Xeon).", "r²SCAN optical spectrum in VASP, 4 runs (98 atoms): 313 to 621 s each on 16 vCPUs (AMD EPYC, Intel Xeon)."]}